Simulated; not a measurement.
{"formula": "Ca4Si2O7F2", "space_group": "P2_1/c", "property": "point defect", "of": {"defect": "La on Ca's site", "site": ["Ca", "4e", 0.0296, 0.0847, 0.3159]}, "method": {"name": "HSE06 supercell at one k-point, with the atoms held where r²SCAN left them after a search in PBEsol, and corrected for its size", "program": "VASP 6.6.1, with our DFT code for the band gap and the permittivities, and pydefect 0.10.1 for the correction"}, "notes": ["Where La has a partly filled d or f shell, its levels are less sure, since its structures and spins come from semilocal functionals, and a hybrid too can misplace such a shell.", "This La has its usual valence at a charge of +1, so at −1 the last electrons may be trapped on the host's atoms beside it. Only the nearest neighbours are listed, so longer bonds may be left out.", "The remaining notes are on the crystal's structure and ground state.", "The gap in r²SCAN is typically 20 to 30% too narrow, by our tests."], "caution": "Some of these results are doubtful; see the notes after them.", "structure": {"cell": {"a": 7.524, "b": 10.527, "c": 10.88, "beta": 109.5}, "sites": [["Ca", "4e", 0.0296, 0.0847, 0.3159], ["Ca", "4e", 0.1639, 0.6326, 0.586], ["Ca", "4e", 0.3298, 0.1351, 0.9239], ["Ca", "4e", 0.4703, 0.5964, 0.2007], ["Si", "4e", 0.227, 0.194, 0.6326], ["Si", "4e", 0.3477, 0.6918, 0.8778], ["O", "4e", 0.0887, 0.2358, 0.4904], ["O", "4e", 0.2184, 0.0467, 0.67], ["O", "4e", 0.2291, 0.2187, 0.2559], ["O", "4e", 0.2209, 0.7195, 0.2599], ["O", "4e", 0.3024, 0.5447, 0.8374], ["O", "4e", 0.3612, 0.7324, 0.0242], ["O", "4e", 0.4363, 0.2292, 0.6209], ["F", "4e", 0.0748, -0.0005, 0.8968], ["F", "4e", 0.4274, 0.505, 0.6003]], "relaxed_in": "r²SCAN", "starting_structure": "a measured one from the Crystallography Open Database"}, "values": {"host_band_gap_eV": 6.45, "stable_charges": null, "transition_levels": [{"charges": "+1/-1", "above_valence_band_eV": null, "below_conduction_band_eV": null}]}, "ground_state": {"method": "r²SCAN", "program": "our DFT code", "energy_above_hull_meV_per_atom": 0, "magnetic_order": "none"}, "notes_on_the_results": {"notes": ["Charges from +1 to −1 were calculated, in a supercell of 120 atoms whose images lie 11.0 Å apart. There, at one mean-value k-point, away from Γ, VASP relaxed 15 defect structures with PBEsol, and then, with r²SCAN, the best at each charge that the defect held. A relaxation stops, often at its first step in the second functional, once it is predicted to gain under 4 meV more in the first or 8 meV in the second, and that gain is counted. One that runs out of steps may have up to 50 meV left. The size correction (after Kumagai and Oba) uses a static permittivity of 7.8 to 9.0 by axis. Of three sites it is on the one that is lowest at a charge of +1, by 0.40 and 0.43 eV in PBEsol. Its other charges were started only there, and on another site its levels may differ. Of the four sites that Ca has, only three were calculated.", "VASP then ran HSE06 on three of the defect's structures and on the perfect cell, with the atoms held. Those are the states that were stable in r²SCAN or might become so, with any other spin that lay lowest in PBEsol but that neither of the two could hold, and the hybrid hasn't tested any other charge. The valence-band top is the perfect cell's highest level, moved by r²SCAN's step from its k-point to the true top, and the gap of 6.5 eV is HSE06's by our DFT code.", "The study in r²SCAN has these doubts. At a charge of 0 the electron settles on La, whose empty 4f levels r²SCAN puts too low, so that charge's energy and levels aren't settled. The hybrid ran only on its structures, so a level beside a charge of 0 isn't settled here either.", "As the Fermi level rises through the gap, the defect's charge seems to go from +1 to −1. (+1/−1) isn't settled: at a charge of 0, the study in r²SCAN, with self-interaction taken out, traps its electron, and the hybrid binds it less than that study does, and by under 0.6 eV if at all, on a structure from that study. Whatever that state's energy, the charges +1 and −1 cross 5.90 eV above the valence-band top and 0.55 eV below the conduction-band bottom, so the donor level is at least that deep. The charge of −1 may not be stable at all, since the state at a charge of 0 may lie lower.", "Counting from the valence-band top, the study from r²SCAN's energies, in the same gap, has (+1/0) at 5.11 eV. That study's energy at a charge of 0 isn't plain r²SCAN's, whose self-interaction tends to spread a carrier. The trapped electron's energy is taken from its orbital, as calculated in the same structure without that carrier. Not all of that study's levels are settled.", "At a charge of +1, it has 6 O at 2.36 to 2.87 Å and 1 F at 2.54 Å, where Ca had 5 O at 2.28 to 2.41 Å and 1 F at 2.36 Å, and lies 0.3 Å off the site. At a charge of −1, it has 5 O at 2.37 to 2.51 Å and 1 F at 2.53 Å, where Ca had 5 O at 2.28 to 2.41 Å and 1 F at 2.36 Å, and lies 0.3 Å off the site, and one Si atom has moved 1.0 Å off its site.", "With self-interaction taken out, the study in r²SCAN traps an electron 1.34 eV from the conduction-band bottom, at a charge of 0. Methods can differ by half an eV or more on such a carrier, even on one structure.", "These further numbers aren't settled. A state at a charge of 0 isn't counted, since a carrier is bound less than in r²SCAN with its self-interaction taken out. If it is counted, then by HSE06's own states, at +1, 0 and −1, (+1/0) lies 0.34 eV inside the conduction band.", "No starting structure put a second electron into the first one's distortion, so a state with two may lie lower than any here, which would deepen its level or add one.", "HSE06 often makes so wide a gap too narrow, by a few tenths of an eV or, in the widest, by over 2 eV, so levels may lie further from one edge or both than is given, and one just inside the true gap may be missed."], "on_the_method": {"known_error": "Twenty donors' levels were 0.13 eV from measured ones on average, but the eight deeper than 0.1 eV were 0.3 off and the worst 1.2."}}, "run_times": {"this_property": ["Our DFT code, r²SCAN single point (60 atoms, 20 k-points): 13 s on 16 vCPUs (AMD EPYC).", "Our DFT code, HSE06 single point with band energies (60 atoms, 6 k-points, bands at 1 k-point): 3.2 min on 32 vCPUs (AMD EPYC).", "Our DFT code, r²SCAN single point with band energies (60 atoms, 24 k-points, bands at 4 k-points): 23 s on 16 vCPUs (AMD EPYC).", "Our DFT code, r²SCAN DFPT Γ-point phonons, permittivity and Born charges with their ground state (60 atoms, 20 k-points, further k-points of its own for the field's response): 6.3 min on 16 vCPUs (AMD EPYC).", "pydefect, finite-size charge corrections, 23 runs: 2 to 7 s each on 4 vCPUs, summing to 63 s.", "Its runs, timed or not, include those on the perfect crystal, and the semilocal search for the defect's structures."]}}